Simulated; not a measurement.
{"formula": "ZrCu6Zn6", "space_group": "Immm", "property": "Bader charges", "method": {"name": "r²SCAN, with Bader's analysis of the density", "program": "our DFT code", "known_error": "In our tests on over 100 crystals, our DFT code's and VASP's mean charges of an element differed by 0.01 e in the median, and by about 0.3 e at most, in perchlorates, where our DFT code's match a calculation with all the electrons."}, "notes": ["Sites are numbered by element in the order of the structure's list, and are given only where an element's atoms differ by 0.05 e or more.", "A Bader charge is not an oxidation state: in a salt it's usually smaller, and in an alloy it also counts how the atoms share the space.", "Our own script averages the atoms' charges, and gives any maximum of the density on a bond between two like atoms of a non-metal or metalloid to those atoms.", "Electrons between the atoms, as in an electride, count as an atom's unless the density has a maximum there."], "values": {"mean_charges_e": {"Zr": 1.58, "Cu": -0.28, "Zn": 0.01}, "charges_of_unlike_sites_e": {"Zn1": 0.04, "Zn2": 0.06, "Zn3": -0.05}, "mean_basin_volumes_Å3": {"Zr": 15.1, "Cu": 12.8, "Zn": 13.7}}, "structure": {"cell": {"a": 4.842, "b": 8.423, "c": 8.557}, "sites": [["Zr", "2a", 0, 0, 0], ["Cu", "4h", 0, 0.2786, 0.5], ["Cu", "8k", 0.25, 0.25, 0.25], ["Zn", "4g", 0, 0.3437, 0], ["Zn", "4i", 0, 0, 0.3484], ["Zn", "4j", 0.5, 0, 0.1992]], "relaxed_in": "r²SCAN", "starting_structure": "a calculated one from the Alexandria database"}, "ground_state": {"method": "r²SCAN", "program": "our DFT code", "energy_above_hull_meV_per_atom": 12, "magnetic_order": "none"}, "run_times": {"this_property": ["Our DFT code, r²SCAN single point with Bader charges (13 atoms, 500 k-points): 18 s on 16 vCPUs (AMD EPYC)."]}}